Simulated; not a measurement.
{"formula": "Rb3PrTm2Se6", "space_group": "C2/m", "property": "electric field gradients and quadrupole couplings", "method": {"name": "r²SCAN+rVV10", "program": "our DFT code", "known_error": "In our tests on 74 crystals, 83 quadrupole couplings of various elements lay typically 10% from the measured ones, and within 25% four times in five, though small ones can be far off."}, "notes": ["The gradients are for atoms at rest. Vzz is the tensor's principal value of largest size. A coupling is the size of eQVzz/h, for the isotope's tabulated quadrupole moment Q (Stone, IAEA, INDC(NDS)-0833, 2021). A site's number counts its element's sites in the structure's order.", "Any hyperfine field from the 4f moments of Pr and Tm is left out.", "The remaining notes are on the crystal's structure and ground state.", "Pr and Tm are calculated as trivalent, with their 4f electrons held in the core, so those moments and levels are left out. Their PAW files are pslibrary's, regenerated with an added f projector that was set by agreement with VASP.", "Tm's empty 4f level may really lie below the conduction band, and narrow the gap.", "The gap in r²SCAN+rVV10 is usually too narrow, unless a real 4f level lies inside it."], "structure": {"cell": {"a": 7.299, "b": 12.644, "c": 8.266, "beta": 107.15}, "sites": [["Rb", "2a", 0, 0, 0], ["Rb", "4g", 0, 0.3367, 0], ["Pr", "2d", 0, 0.5, 0.5], ["Tm", "4h", 0, 0.167, 0.5], ["Se", "4i", 0.2187, 0, 0.697], ["Se", "8j", 0.2397, 0.3265, 0.6983]], "relaxed_in": "r²SCAN+rVV10", "starting_structure": "a calculated one from the Alexandria database"}, "values": {"sites": {"Rb1": {"Vzz_1e21_V_per_m2": -5.65, "asymmetry": 0.04, "Vzz_axis": "at 35° to its shortest bond (to Se)", "isotope": "87Rb", "quadrupole_coupling_size_MHz": 18.2, "highest_NQR_line_MHz": 9.12}, "Rb2": {"Vzz_1e21_V_per_m2": -5.46, "asymmetry": 0.02, "Vzz_axis": "at 43° to its shortest bond (to Se)", "isotope": "87Rb", "quadrupole_coupling_size_MHz": 17.6, "highest_NQR_line_MHz": 8.81}, "Pr": {"Vzz_1e21_V_per_m2": null}, "Tm": {"Vzz_1e21_V_per_m2": null}, "Se1": {"Vzz_1e21_V_per_m2": -1.54, "asymmetry": 0.51}, "Se2": {"Vzz_1e21_V_per_m2": -1.51, "asymmetry": 0.37}}}, "ground_state": {"method": "r²SCAN+rVV10", "program": "our DFT code", "energy_above_hull_meV_per_atom": 7, "magnetic_order_without_4f_moments": "none"}, "notes_on_the_results": {"notes": ["In 10²¹ V/m², Vzz comes out as +4.41 (asymmetry 0.06) at Pr and +1.92 (asymmetry 0.12) at Tm. That isn't given as a value, since the 4f electrons are frozen as a round shell, which leaves out their own gradient."]}, "run_times": {"this_property": ["Our DFT code, r²SCAN+rVV10 single point with electric field gradients (12 atoms, 108 k-points): 6 s on 16 vCPUs (AMD EPYC)."]}}